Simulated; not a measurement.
{"formula": "Tl2IBr3", "space_group": "Ibam", "property": "spin–orbit splittings at the band edges", "method": {"name": "r²SCAN with spin–orbit coupling", "program": "dft", "known_error": "In our tests on 11 semiconductors with no atom heavier than tellurium, r²SCAN's split-off energies were typically 5% under the measured ones (in Carrier and Wei, arXiv:cond-mat/0403409), while its gaps are usually too narrow, and its spin splittings have had only one test against measurement (Sakano et al., arXiv:1205.3005)."}, "notes": ["The bands, and so the gap, were made self-consistent with spin–orbit coupling, with no atom moved.", "The crystal has an inversion, which with time reversal keeps every level twofold, so no band's spins are split.", "Coordinates of k are in the reciprocal axes of the conventional cell.", "The remaining notes are on the crystal's structure and ground state.", "The gap of a halide in r²SCAN+rVV10 is typically 25 to 35% too narrow, by our tests."], "values": {"r²SCAN_gap_without_the_coupling_eV": 1.92, "r²SCAN_gap_with_the_coupling_eV": 1.89, "valence_top_at": "Γ", "conduction_bottom_at": "near k = (0, 0.42, 0)", "valence_spin_splitting_meV": 0, "valence_spin_splitting_coefficient_α_eV_Å": 0, "conduction_spin_splitting_meV": 0, "conduction_spin_splitting_coefficient_α_eV_Å": 0}, "structure": {"cell": {"a": 8.579, "b": 12.734, "c": 8.514}, "sites": [["Tl", "8j", 0.1971, 0.3699, 0], ["I", "4a", 0, 0, 0.25], ["Br", "4b", 0.5, 0, 0.25], ["Br", "8g", 0, 0.2138, 0.25]], "relaxed_in": "r²SCAN+rVV10", "starting_structure": "a calculated one from the Alexandria database"}, "ground_state": {"method": "r²SCAN+rVV10", "program": "dft", "energy_above_hull_meV_per_atom": 63, "magnetic_order": "none"}, "notes_on_the_results": {"notes": ["Without the coupling, neither edge is a threefold level that lies clear of the other bands, so no split-off energy is given."]}, "run_times": {"this_property": ["r²SCAN single point, 2 runs (12 atoms): 18 s (3×3×3 k-mesh) and 18 s (72 k-points) on 4 vCPUs (Intel Xeon).", "r²SCAN single point with band energies (12 atoms, 3×3×3 k-mesh, bands at 56 k-points): 16 s on 16 vCPUs (Intel Xeon).", "r²SCAN single point with band energies (12 atoms, 3×3×3 k-mesh, bands at 13 k-points): 14 s on 4 vCPUs (Intel Xeon).", "r²SCAN+SOC single point with band energies (12 atoms, 3×3×3 k-mesh, with a search for the band edges over many further k-points): 31 s on 16 vCPUs (Intel Xeon).", "Together these used 16 vCPU-minutes."]}}